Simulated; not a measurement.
{"formula": "GdBiO3", "space_group": "R-3", "property": "infrared spectrum", "method": {"name": "r²SCAN, from the harmonic vibrations at Γ and the Born charges, with those charges from Berry phases, and with the electronic permittivity in HSE06", "program": "dft", "known_error": "In our tests of r²SCAN on 200 measured infrared and Raman lines of 41 crystals, half of the frequencies were within 1.6% and nine in ten within 7%, soft ones worst, but no intensity was compared with a measurement; none of those tests was on a magnet."}, "notes": ["By symmetry, the optical modes are 5Ag + 5Eg, seen in Raman spectra alone; and 4Au + 4Eu, seen in infrared spectra alone.", "Only a few kinds of bond are examined in naming a mode's motion, so it may also stretch others.", "The lines are at their harmonic, transverse frequencies. Stability away from Γ wasn't calculated. Intensities are areas, averaged over directions and for a mole of the formula as it's written. A relative one has the largest as 100, and is null where symmetry forbids the line. Brackets give the direction of the field that is absorbed. Only the main shares of the kinetic energy are given.", "The values leave out spin–orbit coupling.", "The remaining notes are on the crystal's structure and ground state.", "With spin–orbit coupling a gap in r²SCAN is usually too narrow, so it needn't be nearer the real one than the gap without.", "r²SCAN can choose the wrong magnetic order, or give one to a crystal that really has none."], "caution": "Some of these results are doubtful; see the notes after them.", "values": {"infrared_active_lines": 8, "strongest_line_cm-1": 223, "its_intensity_km_per_mol": 2255, "total_intensity_km_per_mol": 5103, "highest_polar_longitudinal_frequency_cm-1": 611, "lines": [{"frequency_cm-1": 102, "symmetry": "Eu (⊥ c)", "relative_intensity": 14, "raman_active": false, "kinetic_energy": "Bi 48%, Gd 42%"}, {"frequency_cm-1": 104, "symmetry": "Eg", "relative_intensity": null, "raman_active": true, "kinetic_energy": "Bi 78%, Gd 19%"}, {"frequency_cm-1": 105, "symmetry": "Ag", "relative_intensity": null, "raman_active": true, "kinetic_energy": "Bi 76%, Gd 23%"}, {"frequency_cm-1": 146, "symmetry": "Ag", "relative_intensity": null, "raman_active": true, "kinetic_energy": "Gd 76%, Bi 23%"}, {"frequency_cm-1": 167, "symmetry": "Eg", "relative_intensity": null, "raman_active": true, "kinetic_energy": "Gd 77%, Bi 19%"}, {"frequency_cm-1": 181, "symmetry": "Au (∥ c)", "relative_intensity": 1, "raman_active": false, "kinetic_energy": "Gd 59%, Bi 38%"}, {"frequency_cm-1": 204, "symmetry": "Ag", "relative_intensity": null, "raman_active": true, "kinetic_energy": "O 100%", "motion": "stretches Bi–O"}, {"frequency_cm-1": 223, "symmetry": "Eu (⊥ c)", "relative_intensity": 100, "raman_active": false, "kinetic_energy": "O 80%, Gd 18%", "motion": "stretches Bi–O and Gd–O"}, {"frequency_cm-1": 239, "symmetry": "Au (∥ c)", "relative_intensity": 45, "raman_active": false, "kinetic_energy": "O 94%", "motion": "stretches Bi–O and Gd–O"}, {"frequency_cm-1": 261, "symmetry": "Eg", "relative_intensity": null, "raman_active": true, "kinetic_energy": "O 96%"}, {"frequency_cm-1": 312, "symmetry": "Eu (⊥ c)", "relative_intensity": 6, "raman_active": false, "kinetic_energy": "O 99%"}, {"frequency_cm-1": 316, "symmetry": "Eg", "relative_intensity": null, "raman_active": true, "kinetic_energy": "O 98%", "motion": "stretches Gd–O and Bi–O"}, {"frequency_cm-1": 318, "symmetry": "Au (∥ c)", "relative_intensity": 13, "raman_active": false, "kinetic_energy": "O 91%"}, {"frequency_cm-1": 408, "symmetry": "Ag", "relative_intensity": null, "raman_active": true, "kinetic_energy": "O 100%", "motion": "stretches Gd–O"}, {"frequency_cm-1": 416, "symmetry": "Eu (⊥ c)", "relative_intensity": 42, "raman_active": false, "kinetic_energy": "O 98%", "motion": "stretches Gd–O and Bi–O"}, {"frequency_cm-1": 437, "symmetry": "Eg", "relative_intensity": null, "raman_active": true, "kinetic_energy": "O 99%", "motion": "stretches Bi–O and Gd–O"}, {"frequency_cm-1": 551, "symmetry": "Ag", "relative_intensity": null, "raman_active": true, "kinetic_energy": "O 99%", "motion": "stretches Bi–O and Gd–O"}, {"frequency_cm-1": 567, "symmetry": "Au (∥ c)", "relative_intensity": 6, "raman_active": false, "kinetic_energy": "O 99%", "motion": "stretches Gd–O and Bi–O"}]}, "structure": {"cell": {"a": 6.103, "c": 14.778}, "sites": [["Gd", "6c", 0, 0, 0.1365], ["Bi", "6c", 0, 0, 0.3562], ["O", "18f", 0.0405, 0.2867, 0.7454]], "relaxed_in": "r²SCAN", "starting_structure": "a calculated one from the Alexandria database"}, "ground_state": {"method": "r²SCAN", "program": "dft", "energy_above_hull_meV_per_atom": 81, "magnetic_order": "antiferromagnetic"}, "notes_on_the_results": {"notes": ["Those differ slightly, which adds to the error of any difference between the runs, and can by itself fail a check.", "The field's k-mesh was a little too coarse. So HSE06's response is corrected by half of the change that PBEsol shows from that mesh to a converged one, since HSE06's electronic permittivity changed by about that share in our tests. Uncorrected, the mean electronic permittivity is 4.62. In our tests HSE06's electronic permittivity was 5% below the measured one in MnO, and 7 to 25% below PBEsol+U's in four oxides.", "The Born charges, as means over directions and each element's atoms, are 4.06 for Gd, 4.21 for Bi and −2.76 for O. A line's dipole needn't follow from the mean Born charges, since their principal values run from −3.68 to −1.72 for O.", "The remaining notes are on the crystal's structure and ground state.", "Without spin–orbit coupling, a wide gap in r²SCAN of an oxide of Bi is typically within about 10% of the measured edge of absorption."]}, "run_times": {"this_property": ["r²SCAN finite-difference Γ-point phonons with their ground state (10 atoms, 4×4×4 k-mesh, spin-polarised): 4.6 min on 4 vCPUs (AMD EPYC 9R45).", "r²SCAN single point with Berry-phase polarisation, 11 runs (10 atoms, 4×4×4 k-mesh, spin-polarised): 11 to 50 s each on 4 vCPUs, summing to 5.5 min.", "HSE06 single point (10 atoms, 16 k-points, spin-polarised): 11 s on 16 vCPUs (AMD EPYC).", "HSE06 DFPT permittivity and Born charges with their ground state (10 atoms, 16 k-points, spin-polarised): 5.0 min on 16 vCPUs (Intel Xeon 6975P-C).", "PBEsol single point, 2 runs (10 atoms, spin-polarised): 10 s (4×4×4 k-mesh) and 23 s (6×6×6 k-mesh) on 4 vCPUs.", "PBEsol single point with band energies, 2 runs (10 atoms, 6×6×6 k-mesh, spin-polarised): 22 s (bands at 80 k-points) and 22 s (bands at 12 k-points) on 4 vCPUs.", "PBEsol DFPT permittivity and Born charges with their ground state (10 atoms, 16 k-points, spin-polarised): 50 s on 4 vCPUs (AMD EPYC 9R45).", "PBEsol DFPT permittivity and Born charges with their ground state (10 atoms, 98 k-points, further k-points of its own for the field's response, spin-polarised): 65 s on 4 vCPUs (AMD EPYC 9R45).", "Together these used 2.3 vCPU-hours."]}}